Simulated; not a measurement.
{"formula": "V3InSb5", "space_group": "P6/mmm", "property": "orbital make-up of the electronic states", "method": {"name": "r²SCAN+rVV10, with Löwdin's projections of the states", "program": "our DFT code", "known_error": "In our tests on 61 crystals, our DFT code and VASP agreed within 0.05 eV on a centre and 1 point on a share nine times in ten, but another choice of orbitals often changes a share by 10 to 60% of itself, and typically moves a centre by 0.1 eV, or by 0.3 for an early metal's d and 0.7 for a metal's p."}, "notes": ["Our DFT code projects the states on free atoms' orbitals, made orthogonal by Löwdin's method, and our own script averages over energy, so counts and shares are approximate.", "A shell's centre is the mean energy of the middle 80% of its filled states, over all its element's atoms, and its marks are the means around their 10% and 90% points. Its count includes its share of the bonds, so a formally empty shell has one too.", "Energies are from the Fermi level, and states are counted down to −17 eV. A shell may have gaps between its marks, so its centre is a mean and needn't be a level. Weight in a distant band can pull a mark far out, and the centre too.", "Densities of states are of both spins, and are converged to about 5%, except beside narrow peaks and in dips. Those at the Fermi level are averaged over about 0.1 eV, so beside a steep edge they take in its tail.", "The rest of the states lies in shells that aren't named, such as most elements' outer s, or in no orbital, as between the atoms. Most metals' empty p shells aren't projected on, so their neighbours' counts and shares take in part of that weight.", "These states are calculated without spin–orbit coupling, which would split In 5p and Sb 5p.", "The remaining notes are on the crystal's structure and ground state.", "A non-collinear magnetic order, of which none was calculated, may be lower.", "r²SCAN+rVV10 can give a metal moments that are too large, or that the real one lacks, and can choose the wrong order."], "caution": "The crystal's structure or ground state is in some doubt; see the notes after the results.", "structure": {"cell": {"a": 5.415, "c": 8.583}, "sites": [["V", "3f", 0.5, 0, 0], ["In", "1b", 0, 0, 0.5], ["Sb", "1a", 0, 0, 0], ["Sb", "4h", "1/3", "2/3", 0.2686]], "relaxed_in": "r²SCAN+rVV10", "starting_structure": "a calculated one from the Open Quantum Materials Database"}, "values": {"filled_shells": {"V 3d": {"electrons_per_atom": 4.0, "centre_eV": -1.87, "lower_mark_eV": -4.5, "upper_mark_eV": -0.5}, "In 5s": {"electrons_per_atom": 1.8, "centre_eV": -4.57, "lower_mark_eV": -6.1, "upper_mark_eV": -2.2}, "In 5p": {"electrons_per_atom": 1.1, "centre_eV": null, "lower_mark_eV": null, "upper_mark_eV": -0.2}, "Sb 5s": {"electrons_per_atom": 1.7, "centre_eV": -9.52, "lower_mark_eV": -11.4, "upper_mark_eV": -4.2}, "Sb 5p": {"electrons_per_atom": 3.4, "centre_eV": -3.29, "lower_mark_eV": -6.4, "upper_mark_eV": -1.1}}, "states_at_the_fermi_level_per_eV_per_atom": 0.53, "mean_states_per_eV_per_atom_in_ranges_from_the_fermi_level": {"−1.5 to 0 eV": 0.67, "−0.3 to 0 eV": 0.44, "0 to 0.3 eV": 0.58, "0 to 1.5 eV": 0.9}, "shares_at_the_fermi_level_percent": {"V 3d": 47, "Sb 5p": 28, "In 5p": 18, "Sb 5s": 3, "In 5s": 1, "the rest": 3}, "states_at_the_fermi_level_per_eV_per_atom_of_its_element": {"V 3d": 0.75, "In 5s": 0.033, "In 5p": 0.85, "Sb 5s": 0.03, "Sb 5p": 0.27}}, "ground_state": {"method": "r²SCAN+rVV10", "program": "our DFT code", "energy_above_hull_meV_per_atom": 153, "magnetic_order": "ferrimagnetic", "kind_of_order_is_decided_in_this_method": false}, "notes_on_the_results": {"notes": ["Part of In 5p lies far down, among the s bands, which pull its lower mark down to −10.9 eV, and can pull its centre too, which comes out at −4.11 eV, so neither is given as a value.", "Within 1.5 eV of the Fermi level the density of states, per eV and atom and averaged over about 0.1 eV, is highest (1.23) at −1.40 eV. It stays above half of that from −1.93 to −0.88 eV, which reaches beyond those 1.5 eV. Within 1.5 eV of the Fermi level it is lowest (0.41) at −0.20 eV.", "The remaining notes are on the crystal's structure and ground state.", "The magnetic order is undecided, since most of the net moment is that of V spins, alone or in chains or layers, on which the other spins' couplings largely cancel, and no order was obtained that differs only in that these alternate.", "In its magnetic order, a distortion strains the crystal by up to 0.4% and shifts atoms by up to 0.01 Å, which is averaged out in the structure that is given."]}, "run_times": {"this_property": ["Our DFT code, r²SCAN+rVV10 single point with density of states (9 atoms, 256 k-points, 1,568-point k-mesh for the density of states, spin-polarised): 79 s on 16 vCPUs (AMD EPYC)."]}}